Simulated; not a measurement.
{"formula": "C28H28MnN6O12", "space_group": "P-1", "property": "relaxed structure and formation energy", "method": {"name": "r²SCAN+rVV10", "program": "dft", "known_error": "On molecular and organic crystals with hydrogen in our tests, none with a Hubbard U, it put 14 formation energies 0.1 eV per atom below their measured enthalpies, and made volumes 5% too small, on average. Its competing phases and elements may have used any of our builds. Put on one zero, their energies agreed within 0.13 meV per atom in nine of ten, but about one magnetic run in fifty ended in another state."}, "notes": ["The hull is built from a list of measured and predicted phases of these elements, in the same method. Most of those were relaxed by a learned potential and then loosely by DFT, which in a few left the potential's cell as it was.", "In our tests the cohesive energies of 22 transition metals missed by 0.4 eV per atom on average, and a compound carries its elements' errors in proportion.", "The formation energy leaves out zero-point energy, which matters with so much hydrogen, and in our tests those of compounds rich in N–H bonds lay 0.06 to 0.19 eV per atom below their measured enthalpies.", "The cohesive energy is relative to free atoms, and not to free molecules.", "An organic compound can lie far above the hull and still keep, since its bonds change only over high barriers.", "The groups are judged by their atoms' distances, and leave out bonds to metals.", "A label such as N1 counts that element's sites, in the structure's order.", "The formation energy is relative to N₂ molecules, H₂ molecules, antiferromagnetic δ-Mn (lower in r²SCAN+rVV10 than its usual form), graphite and O₂ molecules.", "Our list of phases has no other structure of this formula, so none was compared.", "Without a U, the gap in r²SCAN+rVV10 of a compound with moments on an open d shell can be several times too narrow.", "r²SCAN+rVV10 can choose the wrong magnetic order, or give one to a crystal that really has none."], "caution": "Some of these results are doubtful; see the notes after them.", "values": {"formation_energy_eV_per_atom": -0.432, "energy_above_hull_meV_per_atom": 161, "cohesive_energy_eV_per_atom": 5.07, "band_gap_eV": 1.22, "gap_is_direct": false, "least_direct_gap_eV": 1.28, "density_g_per_cm3": 1.67, "volume_Å3_per_atom": 9.23, "magnetic_order": "ferromagnetic", "kind_of_order_is_decided_in_this_method": false, "net_moment_μB_per_formula_unit": 5.0, "covalent_groups_of_non_metals_per_formula_unit": {"C7H7N2": 2, "C7H3NO4": 2, "H2O": 4}, "dimensions_of_bonding": 0, "is_polar": false, "nearest_neighbours_Å": {"H–O": 0.98, "N–H": 1.05, "H–C": 1.08, "C–O": 1.24, "N–C": 1.33, "C–C": 1.39, "Mn–O": 2.15}, "neighbours": {"N1 and N2": "1 H at 1.05 Å and 2 C at 1.33 to 1.38 Å (C–N–C 108°)", "N3": "2 C at 1.33 and 1.34 Å (119° apart) and 1 Mn at 2.22 Å", "H1, H2, H5, H7, H9, H10, H13 and H14": "1 C at 1.08 Å", "H3 and H4": "1 N at 1.05 Å, facing 1 O at 1.61 to 1.62 Å (N–H···O 173 to 177°)", "H6 and H8": "1 O at 0.98 to 0.99 Å, facing 1 O at 1.70 to 1.74 Å (O–H···O 171 to 177°)", "H11 and H12": "1 O at 0.98 Å, facing 1 O at 1.76 to 1.84 Å (O–H···O 172 to 173°)", "Mn": "4 O (2 at 2.15 and 2 at 2.22 Å) and 2 N at 2.22 Å [MnO₄N₂ octahedron, angles 76 to 104°]", "C1": "1 H at 1.08 Å and 2 N at 1.33 Å (N–C–N 111°)", "C2, C4 and C7": "1 N at 1.34 to 1.38 Å and 2 C at 1.39 to 1.51 Å", "C3, C5, C8, C9, C12 and C13": "1 H at 1.08 Å and 2 C at 1.39 to 1.40 Å (C–C–C 116 to 122°)", "C6 and C11": "2 O at 1.24 to 1.29 Å (124 to 125° apart) and 1 C at 1.51 Å", "C10": "1 H at 1.08 Å, 1 N at 1.33 Å and 1 C at 1.39 Å (N–C–C 123°)", "C14": "3 C (2 at 1.39 and 1 at 1.51 Å)", "O1": "1 C at 1.26 Å and 1 Mn at 2.15 Å (C–O–Mn 117°)", "O2": "2 H at 0.98 and 0.99 Å (104° apart) and 1 Mn at 2.22 Å", "O3, O4 and O5": "1 C at 1.24 to 1.29 Å", "O6": "2 H at 0.98 Å (107° apart)"}, "lowest_mixture_of_other_formulas": [{"formula": "(NH4)2CO3·H2O", "space_group": "Pnma", "share_of_atoms": 0.453, "formation_energy_eV_per_atom": -0.855, "structure_is_from": "OQMD"}, {"formula": "C", "share_of_atoms": 0.337}, {"formula": "NH4CH2O2N", "space_group": "Ibam", "share_of_atoms": 0.11, "formation_energy_eV_per_atom": -0.731, "structure_is_from": "the Materials Project"}, {"formula": "MnO(OH)", "space_group": "P2_1/c", "share_of_atoms": 0.053, "formation_energy_eV_per_atom": -1.754, "structure_is_from": "the Materials Project"}, {"formula": "NH3·H2O", "space_group": "Pbca", "share_of_atoms": 0.047, "formation_energy_eV_per_atom": -0.675}], "energy_above_that_mixture_meV_per_atom": 161}, "structure": {"cell": {"a": 8.406, "b": 8.74, "c": 10.594, "alpha": 95.56, "beta": 100.39, "gamma": 113.05}, "sites": [["N", "2i", 0.0337, 0.2545, 0.5895], ["N", "2i", 0.1385, 0.7367, 0.5879], ["N", "2i", 0.2273, 0.9715, 0.1214], ["H", "2i", 0.0234, 0.4048, 0.8398], ["H", "2i", 0.0443, 0.1512, 0.4021], ["H", "2i", 0.143, 0.2457, 0.6499], ["H", "2i", 0.1921, 0.7479, 0.6879], ["H", "2i", 0.1822, 0.4542, 0.1503], ["H", "2i", 0.2343, 0.238, 0.8927], ["H", "2i", 0.2454, 0.101, 0.3009], ["H", "2i", 0.301, 0.3048, 0.0426], ["H", "2i", 0.3788, 0.5794, 0.5686], ["H", "2i", 0.3781, 0.4473, 0.3476], ["H", "2i", 0.4205, 0.653, 0.8448], ["H", "2i", 0.4408, 0.4825, 0.8154], ["H", "2i", 0.4683, 0.7576, 0.0561], ["H", "2i", 0.4843, 0.0355, 0.419], ["Mn", "1a", 0, 0, 0], ["C", "2i", 0.0128, 0.7858, 0.5401], ["C", "2i", 0.0647, 0.6635, 0.3707], ["C", "2i", 0.0633, 0.591, 0.2477], ["C", "2i", 0.1765, 0.659, 0.4847], ["C", "2i", 0.1787, 0.5136, 0.2437], ["C", "2i", 0.215, 0.8346, 0.9083], ["C", "2i", 0.2915, 0.8801, 0.0538], ["C", "2i", 0.2912, 0.5097, 0.3575], ["C", "2i", 0.2931, 0.5829, 0.4803], ["C", "2i", 0.2977, 0.0252, 0.2493], ["C", "2i", 0.3669, 0.1629, 0.6815], ["C", "2i", 0.4228, 0.8343, 0.1134], ["C", "2i", 0.4316, 0.9873, 0.3156], ["C", "2i", 0.4935, 0.8871, 0.2475], ["O", "2i", 0.0949, 0.8805, 0.8623], ["O", "2i", 0.1911, 0.2484, 0.9719], ["O", "2i", 0.2777, 0.757, 0.8402], ["O", "2i", 0.3105, 0.1156, 0.562], ["O", "2i", 0.3147, 0.2535, 0.7522], ["O", "2i", 0.5069, 0.6052, 0.8385]], "relaxed_in": "r²SCAN+rVV10", "before_relaxation": {"source": "a measured one from the Crystallography Open Database", "space_group": "P-1", "cell": {"a": 8.488, "b": 9.062, "c": 10.772, "alpha": 96.54, "beta": 101.03, "gamma": 111.51}, "sites": [["N", "2i", 0.038, 0.2591, 0.5869], ["N", "2i", 0.134, 0.7354, 0.5888], ["N", "2i", 0.2238, 0.9662, 0.1222], ["H", "2i", 0.0096, 0.4034, 0.8221], ["H", "2i", 0.0424, 0.1668, 0.4101], ["H", "2i", 0.1166, 0.2396, 0.6371], ["H", "2i", 0.1833, 0.7501, 0.6694], ["H", "2i", 0.1876, 0.4751, 0.171], ["H", "2i", 0.232, 0.233, 0.901], ["H", "2i", 0.2498, 0.0773, 0.2972], ["H", "2i", 0.285, 0.281, 0.035], ["H", "2i", 0.3681, 0.5887, 0.5561], ["H", "2i", 0.3686, 0.4706, 0.355], ["H", "2i", 0.43, 0.629, 0.841], ["H", "2i", 0.447, 0.489, 0.826], ["H", "2i", 0.4644, 0.776, 0.0636], ["H", "2i", 0.476, 0.0193, 0.4017], ["Mn", "1a", 0, 0, 0], ["C", "2i", 0.0077, 0.7806, 0.5407], ["C", "2i", 0.0619, 0.6628, 0.3744], ["C", "2i", 0.0641, 0.5944, 0.253], ["C", "2i", 0.1733, 0.6603, 0.4869], ["C", "2i", 0.182, 0.523, 0.2502], ["C", "2i", 0.2122, 0.8351, 0.9096], ["C", "2i", 0.2899, 0.8792, 0.0547], ["C", "2i", 0.2917, 0.5207, 0.3616], ["C", "2i", 0.2921, 0.5895, 0.4818], ["C", "2i", 0.2937, 0.0163, 0.2498], ["C", "2i", 0.3642, 0.1591, 0.6849], ["C", "2i", 0.4225, 0.8372, 0.1129], ["C", "2i", 0.4288, 0.9804, 0.3133], ["C", "2i", 0.4933, 0.887, 0.2457], ["O", "2i", 0.09, 0.8771, 0.8645], ["O", "2i", 0.189, 0.2362, 0.9736], ["O", "2i", 0.2754, 0.7602, 0.8424], ["O", "2i", 0.3076, 0.1113, 0.5671], ["O", "2i", 0.3118, 0.2465, 0.7548], ["O", "2i", 0.499, 0.5978, 0.8401]]}}, "measured": ["Measured at 294 K: a = 8.488 Å, b = 9.062 Å, c = 10.772 Å, α = 96.54°, β = 101.03° and γ = 111.51° (Zhang et al., Acta Crystallographica E, 2007; COD 2213393). The relaxed volume is 6.6% smaller. In the measured cell, the relaxed fractional coordinates put every atom but H within 0.11 Å of its measured place, and every H within 0.27 Å. A measured place of H is often rough, above all where it was found with X-rays, which hardly see H and put it too near the atom that it is bonded to."], "notes_on_the_results": {"notes": ["DFT reaches this structure both by itself and after a learned potential has taken the relaxation's first steps. No distortion of lower symmetry was looked for, except any that an order of spins or orbitals brings, so the crystal may be unstable against one.", "Its volume ends 7% smaller than in the measured structure from which it began. The calculation leaves out thermal and zero-point expansion.", "The strongest bonds, judged by their lengths, form separate MnC₁₄O₁₀N₂H₁₀, C₇H₇N₂ and H₂O groups, and the shortest contact between those is H–O at 1.61 Å. Between atoms other than H it is N–O at 2.66 Å.", "The magnetic order is undecided, since the lowest states are too close to rank with confidence. The spins lie 8.4 Å or more apart and hardly couple, so they would be paramagnetic at all but the lowest temperatures.", "The band gap runs from the top of the valence bands at the zone-boundary point k = (0.5, −0.5, 0) in the majority spin to the bottom of the conduction bands at the zone-boundary point k = (0, 0, 0.5) in the other. The least direct gap within one spin lies at the zone-boundary point k = (−0.5, 0.5, 0.5). Here k is in the reciprocal axes of the conventional cell."]}, "run_times": {"relaxation_and_ground_state": ["The learned potential PET-OMat, first guess at the structure, which DFT may not use (75 atoms): 49 s on 4 vCPUs (AMD EPYC).", "r²SCAN+rVV10 single point, 18 runs (spin-polarised): from 13 s (75 atoms, 12 k-points, light settings) to 2.3 min (75 atoms, 64 k-points) on 16 vCPUs, summing to 8.8 min.", "r²SCAN+rVV10 relaxation, 9 runs (spin-polarised): from 29 s (75 atoms, 18 k-points, 2 steps) to 2.0 min (75 atoms, 18 k-points, 14 steps) on 16 vCPUs, summing to 10 min.", "r²SCAN+rVV10 single point with band energies, 2 runs (75 atoms, 64 k-points, spin-polarised): 98 s (bands at 52 k-points) and 3.3 min (bands at 96 k-points) on 16 vCPUs (Intel Xeon).", "Together these used 6.5 vCPU-hours."]}}